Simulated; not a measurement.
{"formula": "Sr3ScCrO6", "space_group": "R-3c", "property": "surface energy and band edges", "of": {"face": "(1 0 -1 1)", "terminations": ["Sr, with O at 0.13 Å beneath it as cut", "O, with SrSc at 0.23 Å beneath it as cut"]}, "method": {"name": "r²SCAN+U (U = 1 eV on Cr) on a slab", "program": "dft"}, "notes": ["The cut breaks 22.5 Sr–O (2.48 to 2.72 Å), 4.5 Sc–O (2.14 Å) and 2.2 Cr–O (2.01 Å) bonds per nm², for the two new faces together.", "The slab's two sides differ, so its energy and stress are their means, and any pair of numbers is in the order of the terminations.", "With a U, the d or f electrons at a face may have several states, and no other was sought.", "The slab is bare and stoichiometric. A learned potential (PET-OMat) chose its cut.", "The remaining notes are on the crystal's structure and ground state.", "In our tests on oxides, the gap in r²SCAN with a U missed measured ones by 0.5 eV on average, and was about as often too wide as too narrow.", "r²SCAN+U can choose the wrong magnetic order, or give one to a crystal that really has none."], "caution": "Some of these results are doubtful; see the notes after them.", "structure": {"cell": {"a": 9.696, "c": 10.926}, "sites": [["Sr", "18e", 0.3659, 0, 0.25], ["Sc", "6a", 0, 0, 0.25], ["Cr", "6b", 0, 0, 0], ["O", "36f", 0.0194, 0.1698, 0.3846]], "relaxed_in": "r²SCAN+U (U = 1 eV on Cr)", "starting_structure": "a calculated one from the Materials Cloud three-dimensional crystals database, as copied in the data set Massive Atomic Diversity", "slab": {"atoms": 66, "thickness_A": 20.0, "surface_cell": {"a": 6.68, "b": 6.68, "gamma": 93.1}}}, "values": {"mean_surface_energy_J_per_m2": null, "ionisation_energy_eV": null, "electron_affinity_eV": null}, "ground_state": {"method": "r²SCAN+U", "program": "dft", "energy_above_hull_meV_per_atom": 0, "magnetic_order": "antiferromagnetic"}, "notes_on_the_results": {"notes": ["As cut, the slab has an electric field inside, from a polar cut or from charge that passes between its sides, and it wasn't relaxed. Another termination of this face needn't have one. Such a field tilts a slab's levels, and makes its energy depend on its thickness. So its figures are unreliable, and none is given as a value."], "on_the_method": {"known_error": "None applies, since it gives no value."}}, "run_times": {"this_property": ["The learned potential PET-OMat, first guess at the structure, which DFT may not use (22 atoms): 9 s on 4 vCPUs (Intel Xeon).", "The learned potential PET-OMat, screening and relaxations of candidate slabs, 4 runs: from 60 s (at most 96 atoms, 1 face) to 5.2 min (at most 96 atoms, 10 faces) on 16 vCPUs, summing to 10 min.", "r²SCAN+U relaxation in a fixed cell, 6 runs (spin-polarised, cell with vacuum): from 66 s (66 atoms, 6 k-points, 5 steps) to 8.9 min (66 atoms, 24 k-points, 7 steps) on 16 vCPUs (AMD EPYC), summing to 27 min.", "r²SCAN+U relaxation in a fixed cell (110 atoms, 24 k-points, spin-polarised, cell with vacuum, 7 steps): 16 min on 32 vCPUs (AMD EPYC).", "r²SCAN+U single point, 14 runs (spin-polarised): from 30 s (44 atoms, 24 k-points) to 11 min (66 atoms, 54 k-points, cell with vacuum) on 16 vCPUs (AMD EPYC), summing to 44 min.", "r²SCAN+U single point, 3 runs (22 atoms, spin-polarised): from 34 s (45 k-points) to 42 s (54 k-points) on 4 vCPUs (AMD EPYC), summing to 1.8 min.", "r²SCAN+U single point, 3 runs (spin-polarised, cell with vacuum): from 10 min (66 atoms, 81 k-points) to 18 min (110 atoms, 54 k-points) on 32 vCPUs (AMD EPYC), summing to 42 min.", "r²SCAN+U single point with band energies, 2 runs (bands at 17 k-points, spin-polarised, cell with vacuum): 4.5 min (110 atoms, 9 k-points) and 5.2 min (132 atoms, 6 k-points) on 16 vCPUs (AMD EPYC).", "r²SCAN+U single point with band energies (22 atoms, 3×3×3 k-mesh, bands at 1 k-point, spin-polarised): 15 s on 4 vCPUs (AMD EPYC).", "r²SCAN+U single point with band energies (110 atoms, 54 k-points, bands at 17 k-points, spin-polarised, cell with vacuum): 20 min on 32 vCPUs (AMD EPYC).", "HSE06 single point with band energies (22 atoms, 3×3×3 k-mesh, bands at 2 k-points, spin-polarised): 54 s on 16 vCPUs (AMD EPYC).", "HSE06 single point, unfinished, 2 runs (66 atoms, spin-polarised, cell with vacuum): 5.0 h (4 k-points) and 7.5 h (9 k-points) on 16 vCPUs (AMD EPYC).", "HSE06 single point (88 atoms, 2 k-points, spin-polarised, cell with vacuum): 31 min on 32 vCPUs (AMD EPYC).", "Together these used 283 vCPU-hours.", "These runs were for 5 cuts of its faces together."]}}